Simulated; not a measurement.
{"formula": "SnGeSiO6", "space_group": "P312", "property": "electronic permittivity and Born charges", "method": {"name": "HSE06 perturbation theory, with the ions held, on the structure from r²SCAN", "program": "dft", "known_error": "In our tests of HSE06 on 19 crystals without moments, the electronic permittivity was typically 2% from the measured one, and at worst 35% too low."}, "notes": ["The indices and the reflectance, at normal incidence, hold well below the gap and above the vibrations, and the polarisability is by Clausius and Mossotti's relation. A single permittivity is a mean over directions, and the single index and the reflectance follow from the mean electronic permittivity. The principal indices are listed lowest first, and the birefringence is their spread.", "Tensors have x along a and y in the plane of a and b, and a Born tensor is that of the atom at its site's listed position, with a row for each direction of the field.", "The structure's stability wasn't tested in HSE06.", "The values leave out spin–orbit coupling.", "The remaining notes are on the crystal's structure and ground state.", "The gap in r²SCAN is typically 20 to 30% too narrow, by our tests."], "structure": {"cell": {"a": 4.762, "c": 4.398}, "sites": [["Sn", "1a", 0, 0, 0], ["Ge", "1d", "1/3", "2/3", 0.5], ["Si", "1f", "2/3", "1/3", 0.5], ["O", "6l", 0.3647, 0.0139, 0.7259]], "relaxed_in": "r²SCAN", "starting_structure": "a calculated one from the Alexandria database"}, "values": {"electronic_permittivity": 3.72, "refractive_index": 1.93, "principal_refractive_indices": [1.905, 1.94, 1.94], "birefringence": 0.035, "reflectance_below_the_gap": 0.101, "electronic_polarisability_Å3_per_formula_unit": 9.8, "electronic_permittivity_tensor": [[3.77, 0, 0], [0, 3.77, 0], [0, 0, 3.63]], "born_charges_e": [{"site": "Sn", "mean": 4.59, "tensor": [[4.45, 0, 0], [0, 4.45, 0], [0, 0, 4.88]]}, {"site": "Ge", "mean": 4.04, "tensor": [[4.27, 0, 0], [0, 4.27, 0], [0, 0, 3.57]]}, {"site": "Si", "mean": 3.91, "tensor": [[4.15, 0, 0], [0, 4.15, 0], [0, 0, 3.43]]}, {"site": "O", "mean": -2.09, "tensor": [[-2.09, -0.03, 0.68], [0, -2.2, 0.03], [0.65, 0.02, -1.98]]}]}, "ground_state": {"method": "r²SCAN", "program": "dft", "energy_above_hull_meV_per_atom": 63, "magnetic_order": "none"}, "run_times": {"this_property": ["HSE06 single point (9 atoms, 36 k-points): 8 s on 16 vCPUs (Intel Xeon).", "HSE06 DFPT permittivity and Born charges with their ground state (9 atoms, 36 k-points, further k-points of its own for the field's response): 60 s on 16 vCPUs (Intel Xeon).", "Together these used 18 vCPU-minutes."]}}